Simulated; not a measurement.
{"formula": "Rh2Sn3", "space_group": "P6_3/mmc", "property": "electric field gradients and quadrupole couplings", "method": {"name": "r²SCAN", "program": "dft", "known_error": "In our tests on 74 crystals, 83 quadrupole couplings of various elements lay typically 10% from the measured ones, and within 25% four times in five, though small ones can be far off."}, "notes": ["The gradients are for atoms at rest. Vzz is the tensor's principal value of largest size. A site's number counts its element's sites in the structure's order.", "Spin–orbit coupling is left out, which can move the gradients at and beside Sn. In our tests it moved some heavy elements' by next to nothing, and Bi's in Bi₂Se₃ by over half."], "caution": "Some of these results are doubtful; see the notes after them.", "structure": {"cell": {"a": 4.186, "c": 13.456}, "sites": [["Rh", "4f", "1/3", "2/3", 0.1457], ["Sn", "2b", 0, 0, 0.25], ["Sn", "4f", "1/3", "2/3", 0.5665]], "relaxed_in": "r²SCAN", "starting_structure": "a calculated one from the Alexandria database"}, "values": {"sites": {"Rh": {"Vzz_1e21_V_per_m2": -8.07, "asymmetry": 0.0, "Vzz_axis": "along c (along its bonds to Rh and Sn)"}, "Sn1": {"Vzz_1e21_V_per_m2": 12.0, "asymmetry": 0.0}, "Sn2": {"Vzz_1e21_V_per_m2": 0.77, "asymmetry": 0.0}}}, "ground_state": {"method": "r²SCAN", "program": "dft", "energy_above_hull_meV_per_atom": 44, "magnetic_order": "none"}, "notes_on_the_results": {"notes": ["By Löwdin's projections, Rh's d orbitals hold 8.51 electrons, and dxy + dx²−y² − (dxz + dyz)/2 − dz² is +0.04, with z along the axis of Vzz. These counts move charge from anions to cations, so they compare only between sites with like neighbours, and to about 0.03 electron. A positive imbalance makes Vzz more positive, but uneven p orbitals, which aren't counted, often outweigh it.", "At Sn1 and Sn2, a coarser mesh of k-points may change the gradient by up to a quarter, or by 0.04 × 10²¹ V/m² where it is small."]}, "run_times": {"this_property": ["r²SCAN single point with electric field gradients (10 atoms, 2,400 k-points): 12 s on 16 vCPUs (AMD EPYC).", "r²SCAN single point with electric field gradients (10 atoms, 1,125 k-points): 23 s on 4 vCPUs (AMD EPYC).", "r²SCAN single point (10 atoms, 576 k-points): 29 s on 4 vCPUs (AMD EPYC).", "Together these used 6.7 vCPU-minutes."]}}